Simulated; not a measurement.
{"formula": "CaNi3(CO3)4", "space_group": "R32", "property": "a calculation that gave no result", "of": {"calculation": "magnetocrystalline anisotropy", "settings": {"functional": "r2SCAN", "self-consistent": false}}, "method": {"name": "magnetocrystalline anisotropy, for the crystal as relaxed in r²SCAN+U (U = 2.4 eV on Ni)", "program": "dft"}, "notes": ["The remaining notes are on the crystal's structure and ground state.", "In our tests on oxides of divalent Mn or Ni, the gap in r²SCAN with a U was mostly too narrow, by up to 1.8 eV.", "r²SCAN+U can choose the wrong magnetic order, or give one to a crystal that really has none."], "caution": "The crystal's structure or ground state is in some doubt; see the notes after the results.", "structure": {"cell": {"a": 9.466, "c": 7.713}, "sites": [["Ca", "3a", 0, 0, 0], ["Ni", "9d", 0.5435, 0, 0], ["C", "3b", 0, 0, 0.5], ["C", "9e", 0.4547, 0, 0.5], ["O", "9e", 0.5913, 0, 0.5], ["O", "9e", 0.8643, 0, 0.5], ["O", "18f", 0.0109, 0.2078, 0.1823]], "relaxed_in": "r²SCAN+U (U = 2.4 eV on Ni)", "starting_structure": "a calculated one from the Open Quantum Materials Database"}, "ground_state": {"method": "r²SCAN+U", "program": "dft", "energy_above_hull_meV_per_atom": 22, "magnetic_order": "ferrimagnetic", "kind_of_order_is_decided_in_this_method": false}, "notes_on_the_results": {"notes": ["The anisotropy is not settled, since the spins' response to spin–orbit coupling comes out unstable. An unstable response may be the method's fault, or the calculated collinear order may be no minimum.", "The remaining notes are on the crystal's structure and ground state.", "The magnetic order is undecided, since the lowest states are too close to rank with confidence.", "The gap depends on the order: in r²SCAN+U and on the same k-points, another state, with opposed spins and no net moment, has a gap that is 0.20 eV wider."]}, "run_times": {"this_calculation": ["r²SCAN single point with force-theorem magnetic anisotropy, stopped by an error, 3 runs (20 atoms, 54 k-points, spin-polarised): 50 to 63 s each on 16 vCPUs (AMD EPYC), summing to 2.8 min."]}}